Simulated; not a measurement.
{"formula": "Zr2Rh3Pd3", "space_group": "Pmmm", "property": "Bader charges", "method": {"name": "r²SCAN, with Bader's analysis of the density", "program": "our DFT code", "known_error": "In our tests on over 100 crystals, our DFT code's and VASP's mean charges of an element differed by 0.01 e in the median, and by about 0.3 e at most, in perchlorates, where our DFT code's match a calculation with all the electrons."}, "notes": ["A Bader charge is not an oxidation state: in a salt it's usually smaller, and in an alloy it also counts how the atoms share the space.", "Our own script averages the atoms' charges, and gives any maximum of the density on a bond between two like atoms of a non-metal or metalloid to those atoms.", "Electrons between the atoms, as in an electride, count as an atom's unless the density has a maximum there."], "caution": "The crystal's structure or ground state is in some doubt; see the notes after the results.", "values": {"mean_charges_e": {"Zr": 1.77, "Rh": -0.61, "Pd": -0.57}, "mean_basin_volumes_Å3": {"Zr": 12.1, "Rh": 16.9, "Pd": 16.6}}, "structure": {"cell": {"a": 3.966, "b": 4.029, "c": 7.8}, "sites": [["Zr", "2q", 0, 0, 0.2453], ["Rh", "1b", 0.5, 0, 0], ["Rh", "1d", 0.5, 0, 0.5], ["Rh", "1e", 0, 0.5, 0], ["Pd", "1g", 0, 0.5, 0.5], ["Pd", "2t", 0.5, 0.5, 0.2493]], "relaxed_in": "r²SCAN", "starting_structure": "a calculated one from the Materials Project"}, "ground_state": {"method": "r²SCAN", "program": "our DFT code", "energy_above_hull_meV_per_atom": 42, "magnetic_order": "ferromagnetic"}, "notes_on_the_results": {"notes": ["The remaining notes are on the crystal's structure and ground state.", "DFT often gives a metal weak moments that the real one lacks, so this one's may not be real.", "The ground state leaves out spin–orbit coupling, which is strong on Rh, and can change or remove the moments, and with them the order and any gap."]}, "run_times": {"this_property": ["Our DFT code, r²SCAN single point with Bader charges (8 atoms, 672 k-points, spin-polarised): 31 s on 16 vCPUs (AMD EPYC)."]}}